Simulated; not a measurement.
{"formula": "Ca8Rh3Ag2", "space_group": "Cmmm", "property": "optical response and colour of a metal", "method": {"name": "r²SCAN", "program": "dft", "known_error": "In our tests on 21 metals, its reflectance near 633 nm missed the measured one by 4 percentage points in the median, but by 19 to 28 in copper, TiN and AuAl₂, and in an earlier test by 38 in VN."}, "notes": ["The spectrum is that of independent particles, without local fields or spin–orbit coupling. The free electrons' damping isn't calculated, but taken as 0.1 eV. The transitions between bands are smeared by 0.1 eV, and their lifetimes, which would smooth peaks and dips, are left out.", "A reflectance is a flat surface's at normal incidence, and the colour is that of its mirror reflection in daylight. They and ε are means over polarisations. The film is free-standing and has that mean ε, and the sunlight is AM1.5G. The sphere is far smaller than the wavelength, and a value for a range is a mean over photon energy.", "The lowest plasmon is taken as the first energy at which ε₁ rises through zero with an ε₂ under 2, or under 5 if that zero is sharp. The strongest peak of energy loss can lie far higher. Over 8 eV ε₁ often grazes zero, so the plasmon can be many eV wide, and another zero could have counted. Its energy hasn't been tested against measurement."], "structure": {"cell": {"a": 9.896, "b": 14.342, "c": 4.979}, "sites": [["Ca", "4i", 0, 0.1153, 0], ["Ca", "4i", 0, 0.3856, 0], ["Ca", "8q", 0.2474, 0.3858, 0.5], ["Rh", "2c", 0.5, 0, 0.5], ["Rh", "4g", 0.2528, 0, 0], ["Ag", "4j", 0, 0.2529, 0.5]], "relaxed_in": "r²SCAN", "starting_structure": "a calculated one from the Alexandria database"}, "values": {"unscreened_plasma_energy_of_free_electrons_eV": 2.15, "least_unscreened_plasma_energy_over_polarisations_eV": 2.03, "polarisation_of_plasmon_and_onset": "along c", "lowest_plasmon_eV": 8.89, "interband_onset_eV": null, "reflectance_percent": {"450 nm": 51, "550 nm": 59, "633 nm": 63, "650 nm": 63}, "permittivity_at_633_nm": {"ε1": -8.5, "ε2": 12}, "interband_ε2": {"0.5 eV": 55, "0.75 eV": 44, "1 eV": 39, "1.25 eV": 32, "1.5 eV": 22, "2 eV": 11, "3 eV": 5.6, "5 eV": 4.6}, "plasmonic_quality_−ε1/ε2_at_633_nm": 0.71, "colour_CIELAB": {"L*": 82, "a*": 0, "b*": 8, "C*": 8}, "sunlight_absorbed_by_an_opaque_piece_percent": 38, "daylight_through_a_10_nm_film_percent": 41, "width_of_hyperbolic_range_eV": 0.0, "absorption_of_a_small_sphere_in_water_um2_per_um3": {"400 to 700 nm": 35, "700 to 1350 nm": 5.5}, "mean_interband_ε2_from_800_to_2500_nm": 37}, "ground_state": {"method": "r²SCAN", "program": "dft", "energy_above_hull_meV_per_atom": 80, "magnetic_order": "none"}, "notes_on_the_results": {"notes": ["The free electrons' plasma energy is 2.15 eV (2.1 along a, 2.0 along b and 2.3 along c). The plasmon is given for light polarised along c, where the crystal conducts best. That polarisation's ε₁ first rises through zero at 0.55 eV, but with an ε₂ of 55 that is too damped to count as a plasmon. The lowest zero that is sharp, or has little loss, is the plasmon at 8.89 eV.", "Up to 8 eV, the mean ε₂ of the transitions between bands has a local peak of 4.9 at 5.5 eV. For light polarised along c, the ε₂ of the transitions between bands is already over 1 at 0.3 eV, the lowest energy that is looked at, so no onset is given. A clear window, in which it stays under 1 just above the plasmon, is looked for only where the plasmon lies under 5 eV.", "At 633 nm, depending on the polarisation, it reflects 61% along a, 66% along b and 63% along c, a contrast of 5 points.", "Between 0.5 and 5 eV, a small sphere of it in water absorbs with its most prominent peak at 3.36 eV, where its cross-section for each volume is 97 μm² per μm³ and ε is −3.3 + 3.1i for the polarisation that absorbs most. The sphere's plasmon needs ε₁ near −3.5 and a small ε₂.", "From 3.74 eV to 4.38 eV, ε₁ is negative for one polarisation and positive for another, and that is the widest of several such stretches. But to count as hyperbolic it has to be larger in size than ε₂ in both, and no such range is 0.05 eV wide. Within that stretch it comes nearest at 3.84 eV, where ε is 0.51 + 3.9i along a, −0.48 + 3.1i along b and 0.03 + 3.1i along c."]}, "run_times": {"this_property": ["r²SCAN single point with independent-particle optics (13 atoms, 180 k-points, 90-point k-mesh for the optics, 238 bands, k·p interpolation between the k-points): 2.9 min on 4 vCPUs (Intel Xeon)."]}}